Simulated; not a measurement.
{"formula": "Y3Ag5Zn6", "space_group": "Immm", "property": "relaxed structure and formation energy", "method": {"name": "r²SCAN", "program": "dft", "known_error": "On alloys and other crystals with few anions or none in our tests, it missed measured formation enthalpies by 0.05 eV per atom and volumes by 1.5% on average. Its competing phases and elements may have used any of our builds. Put on one zero, their energies agreed within 0.13 meV per atom in nine of ten, but about one magnetic run in fifty ended in another state."}, "notes": ["A learned potential took the relaxation's first steps, and DFT finished it. No distortion of lower symmetry was looked for, except any that an order of spins or orbitals brings, so the crystal may be unstable against one.", "The hull is built from a list of measured and predicted phases of these elements, in the same method. Most of those were relaxed by a learned potential and then loosely by DFT, which in a few left the potential's cell as it was.", "In our tests the cohesive energies of 22 transition metals missed by 0.4 eV per atom on average, and a compound carries its elements' errors in proportion.", "The states at the Fermi level are averaged over about 0.1 eV.", "A label such as Y1 counts that element's sites, in the structure's order.", "The formation energy is relative to hcp Y (ferromagnetic in r²SCAN, unlike the real metal; the moments lower that metal by about 40 meV per Y atom), fcc Ag and hcp Zn.", "Our list of phases has no other structure of this formula, so none was compared."], "values": {"formation_energy_eV_per_atom": -0.278, "energy_above_hull_meV_per_atom": 60, "cohesive_energy_eV_per_atom": 2.82, "band_gap_eV": 0.0, "states_at_fermi_level_per_eV_per_atom": 0.45, "unenhanced_sommerfeld_coefficient_mJ_per_K2_per_mol_of_atoms": 1.05, "density_g_per_cm3": 7.53, "volume_Å3_per_atom": 18.89, "magnetic_order": "none", "dimensions_of_bonding": 3, "is_polar": false, "nearest_neighbours_Å": {"Ag–Zn": 2.59, "Y–Zn": 3.1}, "neighbours": {"Y1": "8 Zn (4 at 3.14 and 4 at 3.59 Å) and 8 Ag at 3.38 Å", "Y2": "8 Zn (4 at 3.10, 2 at 3.15 and 2 at 3.52 Å) and 8 Ag (4 at 3.11, 2 at 3.33 and 2 at 3.36 Å)", "Ag1": "8 Zn (4 at 2.60 and 4 at 2.84 Å) and 4 Y at 3.36 Å", "Ag2": "4 Zn (2 at 2.59, 1 at 2.64 and 1 at 2.73 Å), 1 Ag at 2.76 Å and 5 Y (2 at 3.11, 1 at 3.33 and 2 at 3.38 Å)", "Zn1": "4 Ag (2 at 2.64 and 2 at 2.84 Å), 4 Zn at 2.73 Å and 4 Y (2 at 3.15 and 2 at 3.59 Å)", "Zn2": "4 Ag (2 at 2.59, 1 at 2.60 and 1 at 2.73 Å), 2 Zn at 2.73 Å and 4 Y (2 at 3.10, 1 at 3.14 and 1 at 3.52 Å) [1 more Zn at 3.28 Å]"}, "shortest_distances_of_other_pairs_Å": {"Y–Y": 3.93}, "lowest_mixture_of_other_formulas": [{"formula": "Y2Ag4Zn3", "space_group": "Fmmm", "share_of_atoms": 0.804, "formation_energy_eV_per_atom": -0.333, "structure_is_from": "Alexandria"}, {"formula": "YZn5", "space_group": "P6/mmm", "share_of_atoms": 0.134, "formation_energy_eV_per_atom": -0.345, "structure_is_from": "the Materials Project"}, {"formula": "Y3Zn11", "space_group": "Immm", "share_of_atoms": 0.062, "formation_energy_eV_per_atom": -0.381, "structure_is_from": "the Materials Project"}], "energy_above_that_mixture_meV_per_atom": 60}, "structure": {"cell": {"a": 4.347, "b": 9.379, "c": 12.972}, "sites": [["Y", "2a", 0, 0, 0], ["Y", "4i", 0, 0, 0.3026], ["Ag", "2d", 0.5, 0, 0.5], ["Ag", "8l", 0, 0.3529, 0.3313], ["Zn", "4h", 0, 0.195, 0.5], ["Zn", "8l", 0, 0.2854, 0.1263]], "relaxed_in": "r²SCAN", "before_relaxation": {"source": "a calculated one from the Alexandria database", "space_group": "Immm", "cell": {"a": 4.428, "b": 9.404, "c": 13.096}, "sites": [["Y", "2a", 0, 0, 0], ["Y", "4i", 0, 0, 0.2986], ["Ag", "2d", 0.5, 0, 0.5], ["Ag", "8l", 0, 0.3531, 0.3351], ["Zn", "4h", 0, 0.1848, 0.5], ["Zn", "8l", 0, 0.2865, 0.1297]]}}, "notes_on_the_results": {"notes": ["No lower state came from starting with parallel or opposed spins."]}, "run_times": {"relaxation_and_ground_state": ["The learned potential PET-MAD, first guess at the structure, which DFT may not use (14 atoms): 11 s on 4 vCPUs (Intel Xeon).", "r²SCAN single point, 4 runs (14 atoms): from 12 s (144 k-points, light settings) to 22 s (40 k-points, spin-polarised) on 4 vCPUs (Intel Xeon), summing to 62 s.", "r²SCAN single point, 10 runs: from 9 s (14 atoms, 324 k-points) to 55 s (28 atoms, 96 k-points, spin-polarised, light settings) on 16 vCPUs, summing to 4.3 min.", "r²SCAN relaxation (14 atoms, 135 k-points, 5 steps): 21 s on 16 vCPUs (Intel Xeon).", "r²SCAN single point with band energies (14 atoms, 189 k-points, bands at 135 k-points): 25 s on 16 vCPUs (Intel Xeon).", "Together these used 86 vCPU-minutes."]}}